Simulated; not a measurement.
{"formula": "Sc3SbTe3", "space_group": "I4_132", "property": "phonon spectrum", "method": {"name": "harmonic phonons by finite displacements in r²SCAN+rVV10", "program": "The DFT code for the forces and phonopy 4.13 for the interpolation, with our own scripts for the force constants and sums", "known_error": "In our tests on crystals that r²SCAN makes metals without moments, the entropy at 298 K was typically 2% from the measured one and at worst 13% too low (13 crystals), the highest optical frequency at Γ, without any longitudinal shift, typically 4% and at worst 14% (14), and the zone's boundary wasn't tested."}, "notes": ["The force constants are from frozen waves at 3 distinct wavevectors, on a superlattice that is at least 20 Å across.", "The k-mesh stands for a supercell 47 Å across, and not the 48 or more that we aim at in a metal, to keep within our limits on one calculation's memory and time.", "The electrons are smeared by 0.15 eV, which weakens any anomaly that comes from the Fermi surface.", "The sums over the modes are given whether or not the crystal survives to each temperature, and leave out anharmonicity, thermal expansion and the electrons' part.", "The k-points can move a metal's low modes far: in our tests a denser mesh raised one by half in one metal, and made a large imaginary one real in another.", "An instability that the Fermi surface causes between the calculated wavevectors could be missed, as could a weak one to a uniform strain.", "The Debye temperature is that of a Debye spectrum with the same mean frequency, and can lie far from the usual one, which rests on the sound waves.", "The dispersion's lines are in the reciprocal axes of the conventional cell, and run from Γ up to the wave that doubles the primitive cell. A point with * is interpolated, which is least sure for the lowest branches, and can make a real mode imaginary.", "The values leave out spin–orbit coupling."], "structure": {"cell": {"a": 11.675}, "sites": [["Sc", "24g", 0.125, 0.1261, 0.3761], ["Sb", "8a", 0.125, 0.125, 0.125], ["Te", "24h", 0.125, 0.3751, 0.8749]], "relaxed_in": "r²SCAN+rVV10", "starting_structure": "a calculated one from the Alexandria database"}, "values": {"has_imaginary_modes": false, "highest_frequency_cm-1": 257, "optical_frequencies_at_gamma_cm-1": [60, 60, 60, 63, 63, 63, 66, 66, 67, 67, 67, 69, 71, 71, 71, 75, 75, 75, 84, 84, 84, 95, 95, 95, 95, 95, 99, 99, 99, 110, 110, 110, 110, 122, 122, 122, 123, 141, 141, 141, 141, 141, 141, 143, 143, 163, 163, 163, 165, 165, 165, 169, 169, 179, 179, 179, 188, 190, 190, 190, 191, 191, 191, 198, 198, 198, 198, 199, 199, 228, 230, 230, 230, 230, 230, 230, 233, 233, 233, 235, 235], "frequencies_at_zone_boundary_cm-1": {"N": [37, 41, 45, 48, 59, 59, 61, 63, 64, 66, 67, 69, 70, 73, 77, 79, 83, 84, 87, 89, 93, 94, 95, 96, 96, 97, 101, 102, 102, 103, 103, 104, 105, 105, 106, 109, 110, 110, 112, 112, 114, 116, 117, 117, 136, 136, 136, 137, 169, 173, 173, 174, 174, 175, 180, 181, 181, 183, 184, 186, 186, 186, 189, 190, 192, 195, 195, 199, 200, 200, 203, 211, 213, 219, 220, 231, 232, 234, 241, 242, 244, 245, 245, 252], "H": [44, 44, 44, 50, 50, 50, 51, 51, 51, 55, 55, 55, 73, 73, 73, 76, 76, 76, 80, 80, 80, 82, 82, 82, 96, 96, 96, 98, 98, 98, 100, 100, 103, 107, 107, 107, 129, 129, 129, 130, 130, 130, 130, 130, 146, 146, 146, 147, 169, 169, 171, 171, 171, 174, 174, 174, 192, 192, 193, 193, 193, 193, 195, 195, 195, 195, 198, 198, 198, 204, 204, 205, 205, 205, 211, 211, 211, 212, 212, 212, 256, 257, 257, 257]}, "dispersion_cm-1": {"(ζ, 0, 0)": {"ζ = 0": [0, 0, 0, 60, 60, 60, 63, 63, 63, 66, 66, 67, 67, 67, 69, 71, 71, 71, 75, 75, 75, 84, 84, 84, 95, 95, 95, 95, 95, 99, 99, 99, 110, 110, 110, 110, 122, 122, 122, 123, 141, 141, 141, 141, 141, 141, 143, 143, 163, 163, 163, 165, 165, 165, 169, 169, 179, 179, 179, 188, 190, 190, 190, 191, 191, 191, 198, 198, 198, 198, 199, 199, 228, 230, 230, 230, 231, 231, 231, 233, 233, 233, 235, 235], "ζ = 1/2*": [31, 32, 48, 50, 54, 54, 56, 60, 63, 64, 65, 68, 68, 71, 74, 75, 76, 77, 83, 84, 84, 86, 93, 94, 97, 98, 98, 99, 99, 100, 101, 103, 104, 106, 107, 109, 110, 112, 113, 117, 130, 130, 130, 131, 141, 142, 142, 142, 167, 167, 168, 171, 174, 175, 176, 178, 183, 184, 185, 186, 189, 191, 191, 193, 193, 193, 195, 196, 198, 199, 199, 208, 214, 220, 220, 222, 224, 227, 233, 237, 246, 247, 247, 248], "ζ = 1": [44, 44, 44, 50, 50, 50, 51, 51, 51, 55, 55, 55, 73, 73, 73, 76, 76, 76, 80, 80, 80, 82, 82, 82, 96, 96, 96, 98, 98, 98, 100, 100, 103, 107, 107, 107, 129, 129, 129, 130, 130, 130, 130, 130, 146, 146, 146, 147, 169, 169, 171, 171, 171, 174, 174, 174, 192, 192, 193, 193, 193, 193, 195, 195, 195, 195, 198, 198, 198, 204, 204, 205, 205, 205, 211, 211, 211, 212, 212, 212, 256, 257, 257, 257]}, "(ζ, ζ, 0)": {"ζ = 0": [0, 0, 0, 60, 60, 60, 63, 63, 63, 66, 66, 67, 67, 67, 69, 71, 71, 71, 75, 75, 75, 84, 84, 84, 95, 95, 95, 95, 95, 99, 99, 99, 110, 110, 110, 110, 122, 122, 122, 123, 141, 141, 141, 141, 141, 141, 143, 143, 163, 163, 163, 165, 165, 165, 169, 169, 179, 179, 179, 188, 190, 190, 190, 191, 191, 191, 198, 198, 198, 198, 199, 199, 228, 230, 230, 230, 231, 231, 231, 233, 233, 233, 235, 235], "ζ = 1/4*": [24, 28, 40, 53, 55, 60, 62, 63, 65, 65, 67, 68, 69, 69, 71, 74, 75, 80, 81, 83, 83, 85, 91, 91, 95, 95, 96, 97, 98, 98, 101, 102, 106, 107, 107, 110, 111, 118, 118, 121, 127, 131, 132, 135, 137, 138, 139, 139, 165, 168, 168, 170, 171, 171, 175, 175, 181, 184, 185, 186, 187, 190, 191, 191, 193, 194, 194, 198, 198, 198, 199, 210, 218, 222, 223, 225, 231, 232, 234, 239, 240, 241, 243, 246], "ζ = 1/2": [37, 41, 45, 48, 59, 59, 61, 63, 64, 66, 67, 69, 70, 73, 77, 79, 83, 84, 87, 89, 93, 94, 95, 96, 96, 97, 101, 102, 102, 103, 103, 104, 105, 105, 106, 109, 110, 110, 112, 112, 114, 116, 117, 117, 136, 136, 136, 137, 169, 173, 173, 174, 174, 175, 180, 181, 181, 183, 184, 186, 186, 186, 189, 190, 192, 195, 195, 199, 200, 200, 203, 211, 213, 219, 220, 231, 232, 234, 241, 242, 244, 245, 245, 252]}, "(ζ, ζ, ζ)": {"ζ = 0": [0, 0, 0, 60, 60, 60, 63, 63, 63, 66, 66, 67, 67, 67, 69, 71, 71, 71, 75, 75, 75, 84, 84, 84, 95, 95, 95, 95, 95, 99, 99, 99, 110, 110, 110, 110, 122, 122, 122, 123, 141, 141, 141, 141, 141, 141, 143, 143, 163, 163, 163, 165, 165, 165, 169, 169, 179, 179, 179, 188, 190, 190, 190, 191, 191, 191, 198, 198, 198, 198, 199, 199, 228, 230, 230, 230, 231, 231, 231, 233, 233, 233, 235, 235], "ζ = 1/2*": [45, 45, 46, 46, 63, 63, 63, 63, 66, 66, 72, 72, 79, 79, 80, 80, 90, 90, 94, 94, 95, 95, 95, 95, 100, 100, 102, 102, 103, 103, 106, 106, 107, 107, 110, 110, 112, 112, 112, 112, 113, 113, 115, 115, 115, 115, 118, 118, 171, 171, 178, 178, 179, 179, 181, 181, 184, 184, 184, 184, 185, 185, 188, 188, 190, 190, 191, 191, 209, 209, 211, 211, 216, 216, 224, 224, 232, 232, 242, 242, 251, 251, 255, 255], "ζ = 1": [44, 44, 44, 50, 50, 50, 51, 51, 51, 55, 55, 55, 73, 73, 73, 76, 76, 76, 80, 80, 80, 82, 82, 82, 96, 96, 96, 98, 98, 98, 100, 100, 103, 107, 107, 107, 129, 129, 129, 130, 130, 130, 130, 130, 146, 146, 146, 147, 169, 169, 171, 171, 171, 174, 174, 174, 192, 192, 193, 193, 193, 193, 195, 195, 195, 195, 198, 198, 198, 204, 204, 205, 205, 205, 211, 211, 211, 212, 212, 212, 256, 257, 257, 257]}}, "density_of_states": {"bin_width_cm-1": 20, "percent_of_modes": [0, 1, 6, 12, 14, 13, 8, 1, 9, 16, 6, 6, 5]}, "mean_frequency_cm-1": 139, "mean_frequency_by_element_cm-1": {"Sc": 182, "Sb": 122, "Te": 101}, "debye_temperature_of_the_mean_frequency_K": 266, "widest_gap_cm-1": 16, "branch_groups": [{"branches": 48, "range_cm-1": [0, 147], "kinetic_energy_percent": {"Te": 67, "Sb": 20, "Sc": 13}}, {"branches": 36, "range_cm-1": [163, 257], "kinetic_energy_percent": {"Sc": 82, "Te": 11}}], "zero_point_energy_meV_per_atom": 25.8, "vibrational_free_energy_meV_per_atom": {"50 K": 25, "100 K": 20, "200 K": -3, "298 K": -38, "600 K": -187, "1000 K": -445}, "vibrational_entropy_J_per_K_mol_atoms": {"50 K": 5.1, "100 K": 14.7, "200 K": 29.0, "298 K": 38.3, "600 K": 55.3, "1000 K": 68.0}, "isochoric_heat_capacity_J_per_K_mol_atoms": {"50 K": 9.5, "100 K": 17.8, "200 K": 22.7, "298 K": 23.9, "600 K": 24.7, "1000 K": 24.8}, "isochoric_specific_heat_at_298_K_J_per_g_K": 0.261, "mean_on_site_force_constant_N_per_m": {"Sc": 95, "Sb": 121, "Te": 91}, "rms_displacement_along_one_axis_at_298_K_Å": {"Sc": 0.098, "Sb": 0.084, "Te": 0.097}, "rms_displacement_along_one_axis_at_0_K_Å": {"Sc": 0.049, "Sb": 0.037, "Te": 0.039}}, "ground_state": {"method": "r²SCAN+rVV10", "program": "dft", "energy_above_hull_meV_per_atom": 8, "magnetic_order": "none"}, "notes_on_the_results": {"notes": ["The zone's boundary is listed only where a wave doubles the cell. The softest mode there has 53% of its kinetic energy on Te, 24% on Sb and 23% on Sc, and moves the atoms mostly across the wavevector.", "The remaining notes are on the crystal's structure and ground state.", "Spin–orbit coupling takes the ground state's density of states at the Fermi level from 0.06 to 0.08 per eV per atom."]}, "run_times": {"this_property": ["r²SCAN+rVV10 single point, 38 runs: from 54 s (28 atoms, 128 k-points) to 8.9 min (56 atoms, 64 k-points) on 16 vCPUs, summing to 3.1 h.", "phonopy, phonon spectrum and thermal properties from given force constants (28 atoms): 1 s on 4 vCPUs (AMD EPYC).", "phonopy, phonon density of states from given force constants (28 atoms): 1 s on 4 vCPUs (AMD EPYC).", "phonopy, phonon dispersion from given force constants (28 atoms): 1 s on 4 vCPUs (AMD EPYC).", "Together these used 50 vCPU-hours."]}}